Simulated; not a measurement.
{"step": "a step that breaks Ge3–H216, O93–Hf137, Hf119–O192, O168–H218 and Hf185–F217 and forms Ge3–F217, Hf166–O173 and H216–H218, which the search gave in place of Ge–H + HF → Ge–F + H₂", "site": "a dangling bond on Ge, backed by two Ge and one O", "place": "0.4 Å into the Ge from interface 2, the lower (001) face of Ge under HfO₂", "stack": "HfO₂ on Ge(001)", "model": "The clean cell has 215 atoms and is 11.4 × 11.4 Å in the plane. It repeats 15 Å of Ge and 13 Å of amorphous HfO₂, with no vacuum. The cell is a periodic stack of 15 Å of Ge(001), at its own r²SCAN lattice in the plane, and 13 Å of amorphous HfO₂, of about 10.0 g/cm³. The channel's two faces have 24 Ge–O and 4 Ge–H bonds, and 2 Ge–Ge between their own atoms. The film has just enough oxygen to close every shell. The learned potentials NEP89 and PET-MAD melted the film and cooled it over about 160 ps, with restraints that kept the faces' chosen bonds, the layers and a small dipole, and kept it from crystallising. It was chosen from several such quenches for a clean gap and a weak field in the channel, in r²SCAN. r²SCAN made and undid 12 defects in it, to let it settle, and relaxed its atoms and its period. A real interface has many local structures, and this is only one model.", "method": "Plane-wave PAW DFT in our DFT code, with waves that fade out about a cutoff of 510 eV and end at 561, the one k-point (¼, ¼, ¼) and 0.01 eV of Gaussian smearing. A model of springs sketched routes for this step, with its possible partners and the sides from which they meet. PET-MAD and another learned potential followed those, and proposed 4 routes. The meta-GGA r²SCAN took a single point at each one's top, and relaxed the ends of each, with all atoms free in a fixed lattice. It ran a climbing-image nudged elastic band of five inner images on 1 of them. The screened hybrid HSE06 then relaxed that route's ends and band again. The values in the double range-separated hybrid HISS are single points on HSE06's structures. The values in r²SCAN+rVV10 and the GGA RPBE are single points on r²SCAN's structures. The periodic images of each stage's fitted dipole are removed by this study's own model of layered dielectrics. Every functional's start, top and end were solved with a search for lower electronic states. This is one step at one site of one model, and another mechanism can be lower. The energies have no vibrations, tunnelling or temperature.", "known_errors": "Against 10 measured activation energies of H₂'s reaction with dangling bonds and of the H's loss, with zero-point terms, HSE06 was 0.35 eV off on average (16% of their size). That missed our marks, but beat predicting no change between like cases. The others' mean misses were: HISS 0.36 eV (17%), r²SCAN 0.39 eV (18%). At the Si and Ge of a channel, its barriers counted from H₂ in the gas were on average 0.33 eV too low (21%), and its energies to free an H atom 0.48 eV too high (18%). Some of the measured barriers count from H₂ dissolved in the oxide, which could move that first error by 0.1 eV (6%) either way. Those are all in Si, SiGe, SiC or SiO₂, and no other material's, passivant's or step's energy was checked. In 162 cases drawn at random, a wider search from another seed found a top over 0.1 eV lower in r²SCAN for 11, by up to 1.05 eV (65% of its barrier). In 124 cases, VASP's r²SCAN barrier on the same structures differed by 0.01 eV on average (0.9%). A site alone was relaxed once from the clean stack's structure, with no search for lower forms. ", "notes": ["The path was begun for the named step, so a more direct one between these ends can be much lower.", "In HSE06 and r²SCAN the step between the relaxed ends differs from its name, as O168–H218 also breaks and F217–H218 is parted at both ends.", "In HSE06 and r²SCAN the program warned that an end may lie above its minimum, which would make the barrier from it too low.", "In HSE06 and r²SCAN an atom over 5 Å away moves by over 0.4 Å between the ends, so the energies may include a change in the stack itself.", "In HSE06 the path passes a well of at least 0.32 eV, so it is more than one step, and only one of its tops was climbed.", "In HSE06 the path dips at least 0.15 eV under its start on that side of the top, so the barrier from that dip is higher.", "In r²SCAN the path from the end has to climb at least 0.44 eV out of a well past the top, which is more than its barrier. So no rate is given that way.", "In r²SCAN the path passes a well of at least 0.44 eV, so it is more than one step, and only one of its tops was climbed.", "In r²SCAN the path dips at least 0.16 eV under its start on that side of the top, so the barrier from that dip is higher."], "conventions": "The reaction energy is the end's less the start's. Each is this route's own local minimum, with the reactants or the products side by side, and their lowest form can lie well under it. Atoms keep their numbers in the clean stack, but for added ones and the site's own H, which follow those, and z runs across the layers. Each near atom is given in one periodic image, so a bond may cross the cell's edge. An IAO charge is an atom's charge in our DFT code's intrinsic atomic orbitals.", "bonds_in_HSE06": {"broken": ["Ge3–H216", "O93–Hf137", "Hf119–O192", "O168–H218", "Hf185–F217"], "formed": ["Ge3–F217", "Hf166–O173", "H216–H218"]}, "barrier_eV": {"HSE06": 1.41, "HISS": 1.58, "r²SCAN": 1.32, "r²SCAN+rVV10": 1.35, "RPBE": 1.14}, "reverse_barrier_eV": {"HSE06": 0.26, "HISS": 0.33, "r²SCAN": 0.21, "r²SCAN+rVV10": 0.2, "RPBE": 0.2}, "reaction_energy_eV": {"HSE06": 1.15, "HISS": 1.25, "r²SCAN": 1.1, "r²SCAN+rVV10": 1.14, "RPBE": 0.94}, "eV over the neutral passivated site alone and HF in the gas": {"start": {"HSE06": -0.91, "HISS": -1.06, "r²SCAN": -1.16, "r²SCAN+rVV10": -1.36, "RPBE": -0.36}, "top": {"HSE06": 0.5, "HISS": 0.52, "r²SCAN": 0.16, "r²SCAN+rVV10": -0.01, "RPBE": 0.78}, "end": {"HSE06": 0.24, "HISS": 0.19, "r²SCAN": -0.06, "r²SCAN+rVV10": -0.22, "RPBE": 0.58}}, "eV over the neutral passivated site alone and H₂ in the gas": {"start": {"HSE06": -1.01, "HISS": -1.17, "r²SCAN": -1.03, "r²SCAN+rVV10": -1.16, "RPBE": -0.51}, "top": {"HSE06": 0.39, "HISS": 0.41, "r²SCAN": 0.29, "r²SCAN+rVV10": 0.19, "RPBE": 0.63}, "end": {"HSE06": 0.14, "HISS": 0.08, "r²SCAN": 0.08, "r²SCAN+rVV10": -0.02, "RPBE": 0.42}}, "reaction_energy_between_the_separated_parts_eV": {"HSE06": 0.1, "HISS": 0.11, "r²SCAN": -0.14, "r²SCAN+rVV10": -0.2, "RPBE": 0.16}, "agreement_of_the_functionals": {"spread_of_the_barrier": "0.44 eV, or 31% of HSE06's barrier", "all_give_the_reaction_energy_one_sign": true}, "paths": {"HSE06": {"distance_along_it_angstrom": [0.0, 1.4, 3.61, 5.78, 6.4, 8.31, 9.53], "uncorrected_energy_eV": [0.0, -0.06, 0.17, -0.15, 0.0, 1.4, 1.13], "lengths_angstrom": {"Ge3–H216": [1.52, 1.52, 1.55, 1.54, 1.55, 2.03, 2.57], "Ge3–F217": [2.7, 2.61, 2.03, 1.79, 1.79, 1.77, 1.73], "O93–Hf137": [2.54, 3.23, 3.26, 3.22, 3.25, 3.31, 3.31], "Hf119–O192": [2.4, 3.13, 3.15, 3.03, 3.07, 3.2, 3.15], "Hf166–O173": [2.92, 2.64, 2.56, 2.64, 2.58, 2.51, 2.51], "O168–H218": [0.96, 0.96, 0.98, 0.97, 0.98, 1.43, 2.29], "Hf185–F217": [2.06, 2.05, 2.31, 2.91, 2.95, 2.6, 2.99], "H216–H218": [1.71, 1.69, 2.07, 2.53, 2.47, 0.88, 0.75], "F217–H218": [3.33, 3.09, 1.63, 1.63, 1.58, 2.24, 2.37]}}, "r²SCAN": {"distance_along_it_angstrom": [0.0, 1.86, 3.93, 6.13, 7.54, 9.29, 10.46], "uncorrected_energy_eV": [0.0, 0.03, 0.28, -0.16, 0.13, 1.31, 1.09], "lengths_angstrom": {"Ge3–H216": [1.52, 1.51, 1.57, 1.54, 1.55, 2.02, 2.57], "Ge3–F217": [2.7, 2.32, 1.89, 1.79, 1.8, 1.78, 1.74], "O93–Hf137": [2.54, 3.24, 3.24, 3.18, 3.24, 3.29, 3.29], "Hf119–O192": [2.34, 3.09, 3.05, 2.62, 3.0, 3.14, 3.08], "Hf166–O173": [2.91, 2.6, 2.54, 2.7, 2.55, 2.5, 2.5], "O168–H218": [0.97, 0.97, 0.98, 0.98, 0.98, 1.46, 2.24], "Hf185–F217": [2.06, 2.1, 2.48, 2.85, 2.88, 2.56, 2.95], "H216–H218": [1.72, 1.85, 2.19, 2.51, 2.37, 0.87, 0.75], "F217–H218": [3.33, 2.24, 1.58, 1.69, 1.59, 2.26, 2.39]}}}, "hydrogen's_vibrations_in_r²SCAN": {"moving_atoms_with_all_others_held": ["H216", "H218"], "harmonic_modes_per_cm": {"start": [287, 586, 704, 850, 2157, 3598], "top": ["227i", 458, 800, 1165, 1200, 2389], "end": [232, 391, 498, 547, 606, 4196]}, "zero_point_energy_to_add_eV": {"barrier": {"H": -0.135, "D": -0.095}, "reverse_barrier": {"H": -0.028, "D": -0.02}, "reaction_energy": {"H": -0.106, "D": -0.075}}}, "rates": {"about": "Estimates as (kT/h) exp(−barrier/kT), with any zero-point term above, and with no entropy or tunnelling. They are for atoms that already lie as at that end, so the supply of a reactant isn't in them. A barrier under 0.15 eV has none, nor has a path with no top between its ends, or an end that is held or that lies over a dip. The isotope ratio is from the harmonic partition functions of the modes above. An error of 0.1 eV is a factor of 18 at 125 °C, and of 6 at 400 °C.", "reverse at 125 °C": {"log10_per_second": {"HSE06": 10.0, "HISS": 9.1}, "spread_in_decades": 0.9, "rate_over_that_with_D_for_every_moving_H": 2.1}, "reverse at 400 °C": {"log10_per_second": {"HSE06": 11.4, "HISS": 10.9}, "spread_in_decades": 0.5, "rate_over_that_with_D_for_every_moving_H": 2.0}}, "electrons_in_HSE06": {"gap of Ge, eV": 0.67, "start": {"iao_charges": {"H216": -0.07, "F217": -0.57, "H218": 0.38, "Ge3": 0.57}}, "top": {"iao_charges": {"H216": -0.18, "F217": -0.5, "H218": 0.19, "Ge3": 0.87}}, "end": {"iao_charges": {"H216": -0.04, "F217": -0.5, "H218": 0.07, "Ge3": 0.92}}}, "ends_in_HSE06": {"start": [{"atom": "H216", "bonds_angstrom": {"Ge3": 1.524}}, {"atom": "F217", "bonds_angstrom": {"Hf185": 2.058}}, {"atom": "H218", "bonds_angstrom": {"O168": 0.963}}, {"atom": "Ge3", "bonds_angstrom": {"H216": 1.524, "O100": 1.838, "Ge16": 2.452, "Ge11": 2.495}, "bond_angles_degrees": [98.1, 104.1, 110.5, 111.8, 113.1, 118.6]}], "end": [{"atom": "H216", "bonds_angstrom": {"H218": 0.754}}, {"atom": "F217", "bonds_angstrom": {"Ge3": 1.734}}, {"atom": "H218", "bonds_angstrom": {"H216": 0.754}}, {"atom": "Ge3", "bonds_angstrom": {"F217": 1.734, "O100": 1.84, "Ge11": 2.467, "Ge16": 2.498}, "bond_angles_degrees": [85.8, 108.9, 109.0, 113.5, 113.8, 122.5]}]}, "near_atoms_in_HSE06_angstrom": {"start": {"H218": [-0.24, 0.79, -1.03], "H216": [-1.78, 0.52, -0.35], "O168": [0.44, 0.29, -1.5], "F217": [-1.91, 3.48, 0.02], "Ge3": [-2.36, 0.99, 0.98], "Hf149": [-0.26, -1.65, -1.91], "O106": [0.85, -2.33, -0.39], "O209": [-2.04, -1.71, -1.23], "Hf182": [2.15, 1.73, -1.79], "O104": [1.57, 2.7, -0.15], "Ge4": [1.43, -2.77, 1.18], "Ge11": [-0.62, 2.16, 2.34], "Ge12": [2.34, -0.87, 2.43], "Ge20": [0.87, 0.67, 3.69], "O161": [0.82, 2.47, -3.11], "Ge2": [0.78, 3.71, 1.02], "Ge16": [-3.45, -0.81, 2.24], "O100": [-3.76, 1.98, 0.31], "Ge9": [-0.46, -3.68, 2.4], "O114": [-2.59, 1.71, -2.84], "O213": [-1.25, 3.91, -2.38], "Ge19": [-1.94, -2.18, 3.67], "Hf185": [-3.14, 3.24, -1.61], "O102": [0.0, 5.16, 0.25], "O103": [-2.04, -4.99, -0.73], "Ge1": [-1.5, -5.36, 0.9], "Ge6": [-4.53, 3.43, 1.13], "O108": [-4.55, 4.49, -0.3], "Ge14": [-3.14, 4.9, 2.46], "O173": [-1.39, -5.2, -4.06], "Hf119": [-3.38, 2.89, -6.46], "Hf166": [-0.74, 4.96, -6.64], "O192": [-4.69, 4.18, -4.92], "Hf137": [0.7, 5.41, -9.58], "O93": [1.83, -4.4, -11.25]}, "top, those over 0.1 Å from the start": {"H218": [0.0, 0.0, 0.0], "H216": [-0.4, -0.11, 0.78], "O168": [0.58, 0.02, -1.31], "F217": [-1.67, 1.28, -0.77], "Ge3": [-2.05, 1.06, 0.95], "O106": [0.71, -2.69, -0.47], "O209": [-2.13, -1.67, -1.22], "Hf182": [1.92, 1.53, -1.7], "O104": [1.56, 2.62, -0.05], "Ge11": [-0.52, 2.22, 2.48], "O161": [0.67, 2.32, -3.07], "Ge16": [-3.35, -0.75, 2.1], "O100": [-3.34, 2.37, 0.43], "O114": [-2.84, 1.72, -3.06], "O213": [-1.38, 3.75, -2.26], "Hf185": [-3.29, 3.11, -1.66], "O102": [-0.28, 4.86, 0.31], "Ge6": [-4.46, 3.55, 1.23], "Ge14": [-3.13, 5.03, 2.56], "O173": [-1.46, -5.36, -4.24], "Hf119": [-3.24, 2.56, -6.64], "Hf166": [-0.88, 4.95, -6.45], "O192": [-5.04, 4.39, -4.74], "Hf137": [0.69, 5.33, -9.32], "O93": [2.1, -4.07, -11.59]}, "end, those over 0.1 Å from the start": {"H218": [-0.12, -0.39, 0.65], "H216": [-0.43, -0.72, 1.26], "O168": [0.62, 0.0, -1.48], "F217": [-1.58, 1.02, -0.57], "Ge3": [-2.21, 1.13, 1.05], "O106": [0.76, -2.69, -0.48], "Hf182": [1.89, 1.5, -1.71], "O104": [1.58, 2.61, -0.05], "Ge4": [1.47, -2.81, 1.08], "Ge11": [-0.51, 2.19, 2.49], "Ge20": [0.95, 0.65, 3.74], "O161": [0.67, 2.37, -3.06], "Ge16": [-3.4, -0.77, 2.15], "O100": [-3.33, 2.42, 0.39], "O114": [-2.82, 1.71, -2.99], "O213": [-1.4, 3.78, -2.26], "Hf185": [-3.32, 3.18, -1.7], "O102": [-0.28, 4.85, 0.32], "Ge6": [-4.49, 3.6, 1.21], "Ge14": [-3.12, 5.03, 2.56], "O173": [-1.45, -5.35, -4.24], "Hf119": [-3.24, 2.6, -6.64], "Hf166": [-0.87, 4.96, -6.45], "O192": [-5.03, 4.41, -4.77], "Hf137": [0.69, 5.33, -9.33], "O93": [2.1, -4.06, -11.6]}}, "run_times": ["r²SCAN relaxation in our DFT code (215 atoms): 202 s on 16 vCPUs (AMD EPYC).", "r²SCAN single point with a search for lower states in our DFT code, 5 runs (215 to 217 atoms): 211 to 266 s each on 32 vCPUs (AMD EPYC).", "sketches of the reaction's routes from a model of springs: 4 s on 2 vCPUs (AMD EPYC).", "searches for saddles and their ends with a learned potential, and not DFT (217 atoms): 107 s on one shared H100.", "r²SCAN single point in our DFT code, 4 runs (217 atoms): 139 to 235 s each on 16 vCPUs (Intel Xeon, Intel Xeon Platinum 8488C).", "r²SCAN relaxation of a reaction's end in our DFT code, 11 runs (215 to 217 atoms): 292 to 2,128 s each on 16 vCPUs (AMD EPYC, Intel Xeon, Intel Xeon 6975P-C, Intel Xeon Platinum 8259CL).", "search of the reaction's routes with the learned potential PET-MAD (217 atoms): 800 s on 16 vCPUs (AMD EPYC).", "r²SCAN elastic band in our DFT code (217 atoms): 1,474 s on 32 vCPUs (AMD EPYC).", "HSE06 relaxation in our DFT code (215 atoms): 27 s on one H200.", "HSE06 single point with a search for lower states in our DFT code (215 atoms): 64 s on one H200.", "HSE06 relaxation of a reaction's end in our DFT code, 2 runs (217 atoms): 425 to 468 s each on 32 vCPUs (AMD EPYC, Intel Xeon).", "HSE06 elastic band in our DFT code (217 atoms): 193 s on one H100.", "HSE06 single point with a search for lower states in our DFT code, 4 runs (215 to 217 atoms): 67 to 70 s each on one H100.", "HSE06 relaxation of a reaction's end in our DFT code (215 atoms): 23 s on one H100.", "HISS single point with a search for lower states in our DFT code, 4 runs (215 to 217 atoms): 85 to 90 s each on one H100.", "HISS single point with a search for lower states in our DFT code (215 atoms): 97 s on one H200.", "RPBE single point with a search for lower states in our DFT code, 5 runs (215 to 217 atoms): 88 to 407 s each on 32 vCPUs (AMD EPYC, Intel Xeon).", "r²SCAN+rVV10 single point with a search for lower states in our DFT code, 5 runs (215 to 217 atoms): 141 to 372 s each on 32 vCPUs (AMD EPYC, Intel Xeon).", "r²SCAN displacements of hydrogen in our DFT code, 3 runs (217 atoms): 877 to 1,099 s each on 16 vCPUs (AMD EPYC, Intel Xeon)."]}